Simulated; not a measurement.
{"formula": "Sc6Ru2Al", "space_group": "Immm", "property": "optical response and colour of a metal", "method": {"name": "r²SCAN", "program": "dft", "known_error": "In our tests on 21 metals, its reflectance near 633 nm missed the measured one by 4 percentage points in the median, but by 19 to 28 in copper, TiN and AuAl₂, and in an earlier test by 38 in VN."}, "notes": ["The spectrum is that of independent particles, without local fields or spin–orbit coupling. The free electrons' damping isn't calculated, but taken as 0.1 eV. The transitions between bands are smeared by 0.1 eV, and their lifetimes, which would smooth peaks and dips, are left out.", "A reflectance is a flat surface's at normal incidence, and the colour is that of its mirror reflection in daylight. They and ε are means over polarisations. The film is free-standing and has that mean ε, and the sunlight is AM1.5G. The sphere is far smaller than the wavelength, and a value for a range is a mean over photon energy.", "The lowest plasmon is taken as the first energy at which ε₁ rises through zero with an ε₂ under 2, or under 5 if that zero is sharp. The strongest peak of energy loss can lie far higher. Over 8 eV ε₁ often grazes zero, so the plasmon can be many eV wide, and another zero could have counted. Its energy hasn't been tested against measurement."], "values": {"unscreened_plasma_energy_of_free_electrons_eV": 1.66, "polarisation_of_plasmon_and_onset": "none, as they are those of the mean ε", "lowest_plasmon_eV": 12.62, "interband_onset_eV": null, "reflectance_percent": {"450 nm": 52, "550 nm": 57, "633 nm": 58, "650 nm": 58}, "permittivity_at_633_nm": {"ε1": -2.6, "ε2": 23}, "interband_ε2": {"0.5 eV": 73, "0.75 eV": 49, "1 eV": 41, "1.25 eV": 35, "1.5 eV": 31, "2 eV": 22, "3 eV": 13, "5 eV": 7.5}, "plasmonic_quality_−ε1/ε2_at_633_nm": 0.11, "colour_CIELAB": {"L*": 80, "a*": 0, "b*": 4, "C*": 4}, "sunlight_absorbed_by_an_opaque_piece_percent": 41, "daylight_through_a_10_nm_film_percent": 23, "width_of_hyperbolic_range_eV": 0.0, "absorption_of_a_small_sphere_in_water_um2_per_um3": {"400 to 700 nm": 16, "700 to 1350 nm": 4.6}, "mean_interband_ε2_from_800_to_2500_nm": 43}, "structure": {"cell": {"a": 8.672, "b": 8.764, "c": 9.801}, "sites": [["Sc", "8l", 0, 0.2983, 0.2411], ["Sc", "8m", 0.1925, 0, 0.1685], ["Sc", "8n", 0.2866, 0.3181, 0], ["Ru", "4g", 0, 0.1797, 0], ["Ru", "4i", 0, 0, 0.3634], ["Al", "2b", 0, 0.5, 0.5], ["Al", "2d", 0.5, 0, 0.5]], "relaxed_in": "r²SCAN", "starting_structure": "a guess, made by putting other elements into a known structure and scaling its cell"}, "ground_state": {"method": "r²SCAN", "program": "dft", "energy_above_hull_meV_per_atom": 46, "magnetic_order": "none"}, "notes_on_the_results": {"notes": ["The free electrons' plasma energy is 1.66 eV (1.7 along a, 1.6 along b and 1.6 along c). The mean ε₁ first rises through zero at 0.60 eV, but with an ε₂ of 58 that is too damped to count as a plasmon. The lowest zero that is sharp, or has little loss, is the plasmon at 12.62 eV.", "The mean ε₂ of the transitions between bands is already over 1 at 0.3 eV, the lowest energy that is looked at, so no onset is given. A clear window, in which it stays under 1 just above the plasmon, is looked for only where the plasmon lies under 5 eV.", "At 633 nm, by axis, ε is −0.99 + 22i along a, 1.7 + 23i along b and −8.5 + 23i along c. Depending on the polarisation, it reflects 56% along a, 55% along b and 64% along c, a contrast of 9 points.", "The absorption of a small sphere of it in water has no strong, clear peak between 0.5 and 5 eV, but rises to 71 μm² per μm³ by 5 eV. The sphere's plasmon needs ε₁ near −3.5 and a small ε₂.", "From 0.91 eV to 2.03 eV, ε₁ is negative for one polarisation and positive for another, and that is the widest of several such stretches. But to count as hyperbolic it has to be larger in size than ε₂ in both, and no such range is 0.05 eV wide. Within that stretch it comes nearest at 1.80 eV, where ε is −0.39 + 23i along a, 3.6 + 21i along b and −8.5 + 27i along c."]}, "run_times": {"this_property": ["r²SCAN single point with independent-particle optics (18 atoms, 192 k-points, 48-point k-mesh for the optics, 288 bands, k·p interpolation between the k-points): 98 s on 16 vCPUs (Intel Xeon)."]}}